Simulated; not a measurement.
{"formula": "K3Ag2NpCl9", "space_group": "P-3m1", "property": "orbital make-up of the electronic states", "method": {"name": "r²SCAN+U (U = 1 eV on Np), with Löwdin's projections of the states", "program": "dft", "known_error": "We haven't tested it with a U on an f shell, and without a U another choice of orbitals often changes a share by 10 to 60% of itself, and typically moves a centre by 0.1 eV, or by 0.3 for an early metal's d and 0.7 for a metal's p."}, "notes": ["The DFT code projects the states on free atoms' orbitals, made orthogonal by Löwdin's method, and our own script averages over energy, so counts and shares are approximate.", "A shell's centre is the mean energy of the middle 80% of its filled states, over all its element's atoms, and its marks are the means around their 10% and 90% points. Its count includes its share of the bonds, so a formally empty shell has one too.", "Energies are from the valence-band top, and states are counted down to −12 eV, or −17 for K 3p, Np 6d and Cl 3p. A shell may have gaps between its marks, so its centre is a mean and needn't be a level. Weight in a distant band can pull a mark far out, and the centre too.", "The U lowers the filled states of the shell that it acts on and raises the empty ones, so these figures depend on its size.", "In reality the 5f states of Np are much changed by spin–orbit coupling and by correlation, which are left out, so their figures are only a rough guide.", "The shares of the highest filled and the lowest empty state are means over any states that are degenerate with them. Those within 0.3 eV can differ, since a flatter band nearby can outweigh that state.", "The rest of the states lies in shells that aren't named, such as most elements' outer s, or in no orbital, as between the atoms. Most metals' empty p shells aren't projected on, so their neighbours' counts and shares take in part of that weight.", "The d shell of Np is wide enough to take in part of the neighbours' states, so its weight in the filled states can be too high.", "The remaining notes are on the crystal's structure and ground state.", "The ground state's moments on neptunium are the spins alone, without the orbital moments that spin–orbit coupling brings. The real moments on neptunium, and their order, may be quite different, or they may vanish.", "r²SCAN+U can choose the wrong magnetic order, or give one to a crystal that really has none."], "caution": "The crystal's structure or ground state is in some doubt; see the notes after the results.", "values": {"filled_shells": {"K 3p": {"electrons_per_atom": 6.0, "centre_eV": -13.52, "lower_mark_eV": -13.7, "upper_mark_eV": -13.4}, "Ag 4d": {"electrons_per_atom": 9.9, "centre_eV": -2.23, "lower_mark_eV": -4.0, "upper_mark_eV": -0.9}, "Np 6d": {"electrons_per_atom": 2.1, "centre_eV": null, "lower_mark_eV": null, "upper_mark_eV": -3.0}, "Np 5f": {"electrons_per_atom": 3.8, "centre_eV": -2.15, "lower_mark_eV": -3.5, "upper_mark_eV": -1.4}, "Cl 3p": {"electrons_per_atom": 5.5, "centre_eV": -3.05, "lower_mark_eV": -4.4, "upper_mark_eV": -1.5}}, "shares_within_0.3_eV_of_the_valence_band_top_percent": {"Cl 3p": 47, "Ag 4d": 45, "Np 5f": 4, "Np 6d": 1, "the rest": 3}, "shares_within_0.3_eV_of_the_conduction_band_bottom_percent": {"Np 5f": 82, "Cl 3p": 13, "Ag 4d": 2, "the rest": 3}, "shares_of_the_highest_filled_state_percent": {"Cl 3p": 50, "Ag 4d": 45, "Np 5f": 4, "the rest": 2}, "shares_of_the_lowest_empty_state_percent": {"Np 5f": 85, "Cl 3p": 11, "Ag 4d": 1, "the rest": 3}}, "structure": {"cell": {"a": 7.458, "c": 9.444}, "sites": [["K", "1a", 0, 0, 0], ["K", "2d", "1/3", "2/3", 0.2417], ["Ag", "2d", "1/3", "2/3", 0.8413], ["Np", "1b", 0, 0, 0.5], ["Cl", "3e", 0.5, 0, 0], ["Cl", "6i", 0.163, 0.837, 0.6644]], "relaxed_in": "r²SCAN+U (U = 1 eV on Np)", "starting_structure": "a calculated one from the Alexandria database"}, "ground_state": {"method": "r²SCAN+U", "program": "dft", "energy_above_hull_meV_per_atom": 54, "magnetic_order": "antiferromagnetic"}, "notes_on_the_results": {"notes": ["Part of Np 6d lies far down, among the s bands, which pull its lower mark down to −15.6 eV, and can pull its centre too, which comes out at −6.16 eV, so neither is given as a value.", "The highest energy at which K 3p holds most of the states is −13.33 eV, and the next band begins 8.05 eV above that.", "The remaining notes are on the crystal's structure and ground state.", "The spins lie 7.5 Å or more apart and hardly couple, so they would be paramagnetic at all but the lowest temperatures.", "The electrons with a U may settle in several states, and this is the lowest that a search found in this cell."]}, "run_times": {"this_property": ["r²SCAN+U single point with density of states (30 atoms, 5×5×5 k-mesh, 9×9×9 k-mesh for the density of states, spin-polarised): 7.4 min on 16 vCPUs (Intel Xeon)."]}}